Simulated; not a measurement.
{"defect": "interstitial H", "place": "0.4 Å into the monolayer WS₂ from interface 1, monolayer WS₂ under amorphous HfO₂", "stack": "amorphous HfO₂ on monolayer WS₂", "series": ["interstitial H in a stack of amorphous HfO₂ on monolayer WS₂, by its depth at interface 1, monolayer WS₂ under amorphous HfO₂"], "model": "The clean cell has 198 atoms and is 12.7 × 11.0 Å in the plane. It repeats 6 Å of monolayer WS₂ and 13 Å of amorphous HfO₂, with no vacuum. The periodic stack alternates unstrained monolayer WS₂ with amorphous HfO₂, whose outermost O atoms are 11 Å apart, across van der Waals gaps. One S atom has a weak bond of 2.9 Å to an exposed Hf. The oxide's faces have 2.9 hydroxyl groups per nm². The oxide was melted and quenched alone, between flat walls, on the learned potential NEP89, and then annealed on the learned potential PET-MAD, while a restraint kept the film from polarising along the normal. This one was chosen from 8 that r²SCAN+rVV10 relaxed, by their energies, gaps, built-in fields and odd coordinations. It was made with Mo, of which W then replaced all. r²SCAN+rVV10 aged it by keeping whichever of 294 local disturbances lowered it without ordering the glass further, and relaxed its atoms and its period. It is one model of many possible local structures.", "method": "Plane-wave PAW DFT in our DFT code, with waves that fade out about a cutoff of 510 eV and end at 561, the one k-point (¼, ¼, ¼) and 0.01 eV of Gaussian smearing. The meta-GGA r²SCAN and the screened hybrid HSE06 each relaxed all the atoms, at a fixed lattice. In this stack r²SCAN has rVV10 and HSE06 has D3(BJ), and the others have no dispersion. In the model that corrects for periodic images, the sheet has its bulk crystal's permittivities over one layer's spacing, and a further 0.6 Å of vacuum, with smoothed edges, parts it from the insulator on each side. That width was fitted to the far atoms' potentials in 58 charged states of such stacks with glasses, and in five with h-BN. The learned potential PET-MAD, which knows no charge, relaxed 78 starts near this site and proposed 32 forms. Rough neutral single points, and then the relaxed states' orbitals, suggested which charges could be stable with the Fermi level between about -1.3 and 3.7 eV on HSE06's scale below. No charge past ±4 was tried, nor past ±2 in a cell that differs from the clean one only by an O atom or an added H. r²SCAN relaxed the likeliest forms, and some that were built by rule, with the charge +1, 0 or −1. In each charge that it held, it also relaxed any new form among the lowest two that another learned potential found from those forms and 32 or more distortions. That search had two rounds, whose starts and forms are counted together, repeats included. The second had more and other distortions, and handed up to twice as many forms to r²SCAN. HSE06 relaxed the lowest of them and further starts, with the charge +1, 0 or −1. Each charge's lowest state was then solved again, in every functional, with a free spin and a search for lower electronic states. A charge counts only if it stays at the defect. Its periodic images are removed by this study's own solution of Komsa and Pasquarello's model, with a Gaussian charge and a fitted dipole between layers of calculated permittivity, lined up at the far atoms. As a check, HSE06 relaxed each state again in a cell of twice the area, without that search. A layer's band edges are calculated apart, in the same functional on a k-mesh, and lined up by the potential at its inner atoms. They are the bulk material's, and lack a thin layer's confinement, though a monolayer's are those of the lone sheet. A crystal's have r²SCAN's shift from spin–orbit coupling, which nothing else has, and a glass's lie in the tails of its bands. No energy has vibrations or temperature.", "known_errors": "Against 10 measured levels of dangling bonds at Si and SiC under SiO₂, HSE06 was 0.58 eV off on average (28% of the gap). That failed our check, as it did no better between like cases than predicting no change. On Si its +1/0 levels were on average 0.31 eV too low (28%), and its 0/−1 levels 0.13 eV too high (12%). On SiC those of a C adatom over a second-layer C, which may not be the measured centre, were 2.01 eV too high (62%). Against 46 measured levels of main-group defects in bulk crystals, placed in the middle of such stacks' channels, HSE06 gave a value for 43, and was 0.13 eV off on average (7% of the gap). That missed our marks, but beat predicting no change between like cases. Against 24 measured levels of transition metals placed likewise, HSE06 was 0.18 eV off on average (13% of the gap). That passed our check. Against 9 measured levels in insulators, which are less surely assigned, HSE06 gave a value for 7, and was 0.54 eV off on average (8% of the insulator's calculated gap), mostly too low. That missed our marks, but beat predicting no change between like cases. Against 36 measured valence offsets at insulators, HSE06 was 0.73 eV off on average (36% of their size), mostly too low. That missed our marks, but beat predicting no change between like cases. HSE06's isotropic hyperfine couplings were a median of 22% from 9 measured ones. That missed our marks, but beat predicting no change between like cases. A 4×4 k-mesh moved r²SCAN's formation energies of seven defects by up to 0.03 eV (about 1%) in a stack on Si that is 12 Å wide, and a Si vacancy's by 0.18 eV (about 5%) in one of 11 Å. The search for forms had one round unless the method says two, and it can miss a lower one, above all in a glass. After one round, a harder search put some charge over 0.1 eV lower in r²SCAN in 18 of 70 random defects, by 0.55 eV on average (19% of those formation energies) and up to 1.3. After two, a third round did so in 8 of 50 others, by 0.47 eV on average (23% of those formation energies) and up to 1.0. A state with fewer than two unpaired electrons had our DFT code's light search for lower electronic states, and its standard one lowered none of 180 such states. In 139 defects, VASP's r²SCAN levels on the same structures differed by 0.02 eV on average (0.8% of the first layer's HSE06 gap).", "notes": ["In charge −1 the atoms ended in different forms in HSE06 and r²SCAN, so part of their difference is one of structure.", "In charge −1 it lies 0.9 Å into the amorphous HfO₂ from interface 1, monolayer WS₂ under amorphous HfO₂.", "At a level outside the gap of monolayer WS₂, one of the two charges would in time give its carrier to those bands. It stays at the defect here, since this thin cell's gap is wider or its own atoms hold it."], "conventions": "Edges, levels and orbitals count from each functional's own valence edge of monolayer WS₂, where that layer comes nearest to the defect. A formation energy has the Fermi level there, and exchanges atoms with H₂ molecules. Atoms keep their numbers in the clean stack. The near atoms' places count from the defect's centre, with z across the layers. Each is at its periodic image nearest that, so a bond may cross the cell's edge. An IAO charge is an atom's charge in our DFT code's intrinsic atomic orbitals. A distortion leaves out any shift of the whole sheet against the film.", "band_edges_eV": {"HSE06": {"monolayer WS₂": {"valence": 0.0, "conduction": 2.07}, "amorphous HfO₂": {"valence": -1.26, "conduction": 4.3}}, "HISS": {"monolayer WS₂": {"valence": 0.0, "conduction": 2.15}, "amorphous HfO₂": {"valence": -1.71, "conduction": 4.64}}, "TASK": {"monolayer WS₂": {"valence": 0.0, "conduction": 1.78}, "amorphous HfO₂": {"valence": -0.72, "conduction": 4.6}}, "r²SCAN": {"monolayer WS₂": {"valence": 0.0, "conduction": 1.71}, "amorphous HfO₂": {"valence": -0.78, "conduction": 3.64}}}, "lowest held charges as the Fermi level rises through the gap of monolayer WS₂": {"HSE06": ["+1"], "HISS": ["+1"], "TASK": ["+1"], "r²SCAN": ["+1"]}, "charge_transition_levels": [{"charges": "+1/0", "eV": {"HSE06": 3.97, "HISS": 4.19, "TASK": 3.88, "r²SCAN": 3.53}, "against monolayer WS₂": {"over the conduction edge": ["HSE06", "HISS", "TASK", "r²SCAN"]}, "in_HSE06": {"both_charges_can_be_the_lowest": false, "note": "The two charges differ in their bonds, so the distortion and any relaxation energy include that rebonding, which may have a barrier.", "from the edges of monolayer WS₂, eV": {"over_valence": 3.97, "under_conduction": -1.9}, "from the edges of amorphous HfO₂, eV": {"over_valence": 5.22, "under_conduction": 0.33}, "at the fixed atoms of charge 0": {"vertical_level_eV": 0.78, "relaxation_energy_eV": 3.18}, "eV in a cell of twice the area": 3.95}}, {"charges": "+1/−1", "eV": {"HSE06": 2.3, "HISS": 2.47, "TASK": 2.24, "r²SCAN": 1.9}, "against monolayer WS₂": {"over the conduction edge": ["HSE06", "HISS", "TASK", "r²SCAN"]}, "in_HSE06": {"both_charges_can_be_the_lowest": true, "mass_weighted_distortion_angstrom_root_u": 11.3, "note": "The two charges differ in their bonds, so the distortion and any relaxation energy include that rebonding, which may have a barrier.", "from the edges of monolayer WS₂, eV": {"over_valence": 2.3, "under_conduction": -0.23}, "from the edges of amorphous HfO₂, eV": {"over_valence": 3.56, "under_conduction": 2.0}, "eV in a cell of twice the area": 2.29}}, {"charges": "0/−1", "eV": {"HSE06": 0.64, "HISS": 0.74, "TASK": 0.59, "r²SCAN": 0.26}, "against monolayer WS₂": {"in the gap": ["HSE06", "HISS", "TASK", "r²SCAN"]}, "in_HSE06": {"both_charges_can_be_the_lowest": false, "mass_weighted_distortion_angstrom_root_u": 9.4, "note": "The two charges differ in their bonds, so the distortion and any relaxation energy include that rebonding, which may have a barrier.", "from the edges of monolayer WS₂, eV": {"over_valence": 0.64, "under_conduction": 1.43}, "from the edges of amorphous HfO₂, eV": {"over_valence": 1.89, "under_conduction": 3.66}, "at the fixed atoms of charge 0": {"vertical_level_eV": 1.99, "relaxation_energy_eV": 1.35}, "eV in a cell of twice the area": 0.62}}], "U = E(q+1) + E(q−1) − 2E(q), in eV, by q": {"0": {"HSE06": -3.33, "HISS": -3.46, "TASK": -3.29, "r²SCAN": -3.27}}, "charge_states": [{"charge": "+1", "formation_energy_eV": {"HSE06": -2.22, "HISS": -2.32, "r²SCAN": -1.77}, "in_HSE06": {"net_spin_moment_mu_B": 0, "atoms": [{"atom": "H199", "bonds_angstrom": {"O160": 0.967}, "iao_charge": 0.34}], "new_bonds_angstrom": {"O160–H199": 0.97}, "largest_move_of_a_host_atom_angstrom": {"within 5 Å": 0.22, "beyond": 0.11}, "included_correction_for_periodic_images_eV": 0.06, "near_atoms_angstrom": {"S7": [-0.85, -0.52, -1.22], "S21": [0.74, 2.23, -1.22], "O124": [-0.16, -0.88, 2.5], "S18": [2.32, -0.52, -1.21], "O183": [0.0, 1.9, 2.02], "O160": [-2.82, 0.13, 1.43], "W20": [-0.84, 1.31, -2.77], "W17": [0.74, -1.43, -2.76], "H199": [-3.16, -0.04, 0.54], "Hf53": [1.28, 0.63, 2.89], "S10": [-2.42, 2.23, -1.21], "S39": [0.74, -3.27, -1.21], "Hf69": [-2.2, -1.48, 2.63], "W32": [2.32, 1.31, -2.77], "O178": [-1.02, -3.14, 2.09], "H194": [0.99, 3.46, 1.64], "W6": [-2.42, -1.44, -2.78]}}, "change of HSE06's formation energy in a cell of twice the area, eV": 0.02, "higher_forms_without_the_electronic_search": {"HSE06": [{"eV_higher": 0.16, "net_spin_moment_mu_B": 0, "new_bonds_angstrom": {"O124–H199": 0.96}, "broken_bonds_angstrom": {"Hf69–O124": 3.22}}], "r²SCAN": [{"eV_higher": 0.03, "net_spin_moment_mu_B": 0, "new_bonds_angstrom": {"O160–H199": 0.96}}, {"eV_higher": 0.17, "net_spin_moment_mu_B": 0, "new_bonds_angstrom": {"O124–H199": 0.97}}]}}, {"charge": "0", "formation_energy_eV": {"HSE06": 1.75, "HISS": 1.88, "r²SCAN": 1.76}, "in_HSE06": {"net_spin_moment_mu_B": 1, "atoms": [{"atom": "H199", "bonds_angstrom": {"S7": 1.398}, "iao_charge": 0.06}, {"atom": "W6", "bonds_angstrom": {"S3": 2.376, "S8": 2.376, "S28": 2.382, "S2": 2.399, "S27": 2.403, "S7": 2.657}, "iao_charge": 0.4, "iao_charge_in_the_clean_stack": 0.43}], "new_bonds_angstrom": {"S7–H199": 1.4}, "largest_move_of_a_host_atom_angstrom": {"within 5 Å": 0.16, "beyond": 0.12}, "hirshfeld_spins": {"W6": 0.5, "S7": 0.14, "H199": 0.1}, "hyperfine_couplings_MHz": [{"atom": "H199", "isotope": "H-1", "isotropic": 301.3, "principal_values": [300.4, 301.6, 301.8]}, {"atom": "S7", "isotope": "S-33", "isotropic": 193.7, "principal_values": [178.1, 196.4, 206.6]}, {"atom": "W6", "isotope": "W-183", "isotropic": 43.4, "principal_values": [9.5, 44.7, 75.9]}, {"atom": "W20", "isotope": "W-183", "isotropic": -9.7, "principal_values": [-12.0, -10.3, -6.8]}], "localised_orbitals": [{"eV": 0.78, "spin": "up", "filling": 1.0, "share_on_the_near_atoms": 0.68, "largest_shares": {"W6": 0.33, "S7": 0.13, "H199": 0.11}}, {"eV": 2.0, "spin": "down", "filling": 0.0, "share_on_the_near_atoms": 0.58, "largest_shares": {"W6": 0.2, "H199": 0.1, "S7": 0.09, "W17": 0.06}}], "included_correction_for_periodic_images_eV": 0.0, "near_atoms_angstrom": {"H199": [0.0, 0.0, 0.0], "S7": [-0.8, -0.52, -1.02], "S21": [0.71, 2.19, -1.17], "O124": [-0.12, -0.88, 2.45], "S18": [2.29, -0.56, -1.15], "O183": [0.03, 1.9, 2.0], "W20": [-0.89, 1.26, -2.68], "W17": [0.69, -1.48, -2.67], "O160": [-2.8, 0.06, 1.43], "Hf53": [1.31, 0.62, 2.88], "S10": [-2.49, 2.18, -1.15], "S39": [0.69, -3.34, -1.15], "Hf69": [-2.21, -1.46, 2.53], "W32": [2.28, 1.26, -2.72], "O178": [-0.99, -3.16, 2.04], "H194": [1.01, 3.45, 1.66], "W6": [-2.52, -1.52, -2.78], "S2": [-4.07, -0.61, -1.19], "S27": [-2.5, -3.32, -1.19], "S8": [-0.89, -0.57, -4.23], "S3": [-4.09, -0.58, -4.3], "S28": [-2.47, -3.34, -4.31]}}, "change of HSE06's formation energy in a cell of twice the area, eV": 0.0}, {"charge": "−1", "formation_energy_eV": {"HSE06": 2.39, "HISS": 2.61, "r²SCAN": 2.02}, "in_HSE06": {"net_spin_moment_mu_B": 0, "atoms": [{"atom": "H199", "bonds_angstrom": {"Hf53": 1.911}, "iao_charge": -0.37}, {"atom": "Hf53", "bonds_angstrom": {"H199": 1.911, "O183": 1.957, "O124": 2.015, "O110": 2.049, "O120": 2.223, "O157": 2.385}, "iao_charge": 1.48, "iao_charge_in_the_clean_stack": 1.6}, {"atom": "O155", "bonds_angstrom": {"H191": 1.006, "Hf70": 2.128, "Hf59": 2.131}, "bond_angles_degrees": [112.9, 115.0, 130.4], "iao_charge": -0.8, "iao_charge_in_the_clean_stack": -0.85}], "new_bonds_angstrom": {"Hf52–O143": 2.52, "Hf53–H199": 1.91, "Hf58–O159": 2.53}, "broken_bonds_angstrom": {"Hf53–O155": 3.3}, "largest_move_of_a_host_atom_angstrom": {"within 5 Å": 0.97, "beyond": 0.28}, "localised_orbitals": [{"eV": -0.83, "spin": "both", "filling": 1.0, "share_on_the_near_atoms": 0.53, "largest_shares": {"H199": 0.28, "O155": 0.05}}], "included_correction_for_periodic_images_eV": 0.06, "near_atoms_angstrom": {"S7": [-0.74, -0.63, -1.17], "H199": [2.11, 0.53, 1.28], "S21": [0.86, 2.12, -1.18], "O124": [-0.29, -0.92, 2.49], "O183": [-0.14, 2.03, 1.88], "S18": [2.43, -0.63, -1.2], "Hf53": [0.93, 0.66, 2.78], "W20": [-0.74, 1.2, -2.71], "O160": [-2.84, -0.01, 1.42], "W17": [0.84, -1.54, -2.73], "S10": [-2.32, 2.11, -1.16], "S39": [0.86, -3.37, -1.17], "Hf69": [-2.31, -1.54, 2.53], "H191": [3.28, 0.72, 1.84], "W32": [2.43, 1.2, -2.75], "W6": [-2.33, -1.54, -2.72], "O178": [-1.04, -3.2, 2.06], "H194": [0.98, 3.5, 1.59], "O157": [2.12, -1.29, 3.48], "O155": [4.19, 0.85, 2.26], "O120": [2.16, 2.28, 3.69], "O110": [0.57, 0.58, 4.8], "Hf70": [5.53, -0.74, 1.83], "Hf59": [4.29, 2.38, 3.73]}}, "change of HSE06's formation energy in a cell of twice the area, eV": -0.02, "higher_forms_without_the_electronic_search": {"HSE06": [{"eV_higher": 0.04, "net_spin_moment_mu_B": 0, "new_bonds_angstrom": {"Hf53–H199": 2.21, "H191–H199": 0.76}, "broken_bonds_angstrom": {"O155–H191": 2.58}}], "r²SCAN": [{"eV_higher": 0.08, "net_spin_moment_mu_B": 0, "new_bonds_angstrom": {"Hf53–H199": 1.91, "Hf58–O159": 2.47}, "broken_bonds_angstrom": {"Hf53–O155": 3.3}}, {"eV_higher": 0.32, "net_spin_moment_mu_B": 0, "new_bonds_angstrom": {"Hf73–H199": 1.96}}, {"eV_higher": 1.1, "net_spin_moment_mu_B": 0, "new_bonds_angstrom": {"S39–H199": 1.41}}, {"eV_higher": 1.17, "net_spin_moment_mu_B": 0, "new_bonds_angstrom": {"Hf69–H199": 1.88, "Hf77–O160": 2.49}}, {"eV_higher": 1.22, "net_spin_moment_mu_B": 0, "new_bonds_angstrom": {"S27–H199": 1.43}}]}}], "agreement_of_the_functionals": {"formation_energies_of_one_sign": "3 of 3"}, "run_times": ["r²SCAN relaxation in our DFT code, 16 runs (198 to 199 atoms): 143 to 1,418 s each on 16 vCPUs (AMD EPYC, AMD EPYC 9755, Intel Xeon, Intel Xeon 6975P-C).", "search of the defect's forms with the learned potential PET-MAD, 2 runs (199 atoms): 248 to 381 s each on 16 vCPUs (Intel Xeon).", "r²SCAN single point with a search for lower states in our DFT code (198 atoms): 217 s on 16 vCPUs (AMD EPYC).", "r²SCAN rough single points on the proposed forms in our DFT code, 4 runs (199 atoms): 194 to 244 s each on 16 vCPUs (AMD EPYC, Intel Xeon, Intel Xeon 6975P-C).", "relaxations with a learned potential, and not DFT, 6 runs (199 atoms): 4 to 18 s each on one shared H100.", "r²SCAN relaxation in our DFT code, 15 runs (198 to 199 atoms): 15 to 32 s each on one H100.", "r²SCAN single point with a search for lower states in our DFT code, 3 runs (199 atoms): 16 to 18 s each on one H100.", "HSE06 relaxation in our DFT code (198 atoms): 1,190 s on 16 vCPUs (AMD EPYC).", "HSE06 single point with a search for lower states in our DFT code (198 atoms): 57 s on one H200.", "HSE06 relaxation in our DFT code, 8 runs (199 to 397 atoms): 19 to 153 s each on one H100.", "HSE06 single point with a search for lower states in our DFT code, 5 runs (199 atoms): 55 to 61 s each on one H100.", "HISS single point with a search for lower states in our DFT code, 4 runs (198 to 199 atoms): 75 to 91 s each on one H100.", "TASK single point with a search for lower states in our DFT code, 3 runs (199 atoms): 18 to 25 s each on one H100.", "TASK single point with a search for lower states in our DFT code (198 atoms): 602 s on 16 vCPUs (AMD EPYC).", "HSE06 relaxation in our DFT code (396 atoms): 54 s on one H200."]}